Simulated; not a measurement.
{"formula": "GdI2Cl", "space_group": "C2/m", "property": "magnetic ordering temperature, exchange couplings and magnons", "method": {"name": "r²SCAN+rVV10 fit to collinear orders' energies, with a classical Monte Carlo", "program": "The DFT code and UppASD 6.0.2", "known_error": "Our tests had too few crystals with such spins to give its error."}, "notes": ["The couplings are from the energies of collinear orders, with the relaxed crystal held. 14 runs were made, in cells of up to 16 atoms. The k-meshes have 18 to 30 points.", "The Curie–Weiss temperature is much rougher than an ordering temperature, and can have the wrong sign where couplings compete.", "A coupling's neighbours are the number of such pairs that an atom of its first site has, on average.", "With the same couplings, quantum spins S would have mean-field and Curie–Weiss temperatures (S + 1)/S times as large as these classical ones.", "The model leaves out the spins' dipolar energy, which matters where they order at a few kelvin.", "The values leave out spin–orbit coupling.", "The remaining notes are on the crystal's structure and ground state.", "The gap of a halide in r²SCAN+rVV10 is typically 25 to 35% too narrow, by our tests.", "With spin–orbit coupling a gap in r²SCAN+rVV10 is usually too narrow, so it needn't be nearer the real one than the gap without.", "r²SCAN+rVV10 can choose the wrong magnetic order, or give one to a crystal that really has none."], "caution": "Some of these results are doubtful; see the notes after them.", "values": {"neel_temperature_K": 1.8, "mean_field_temperature_K": 5.6, "curie_weiss_temperature_K": -5.9, "model_keeps_the_order": true, "magnon_bandwidth_meV": 0.4, "fastest_magnon_speed_km_per_s": 0.19, "mean_spins_with_what_they_induce_μB": {"Gd": 7.0}, "chief_couplings": [{"pair": "Gd–Gd", "distance_Å": 4.02, "neighbours": 1, "spins": "opposed", "J_meV": -0.71}, {"pair": "Gd–Gd", "distance_Å": 4.39, "neighbours": 2, "spins": "opposed", "J_meV": -0.39}, {"pair": "Gd–Gd", "distance_Å": 7.3, "neighbours": 4, "spins": "parallel", "J_meV": -0.01}]}, "structure": {"cell": {"a": 7.574, "b": 12.484, "c": 7.29, "beta": 108.85}, "sites": [["Gd", "4g", 0, 0.1612, 0], ["I", "8j", 0.2492, 0.168, 0.745], ["Cl", "4i", 0.1926, 0, 0.2158]], "relaxed_in": "r²SCAN+rVV10", "starting_structure": "a calculated one, made by putting other elements into a structure from the Materials Project or the Crystallography Open Database and relaxing it with the learned potential PET-OMat"}, "ground_state": {"method": "r²SCAN+rVV10", "program": "dft", "energy_above_hull_meV_per_atom": 38, "magnetic_order": "antiferromagnetic"}, "notes_on_the_results": {"notes": ["They are fitted to E = −Σ J e·e over pairs of unit vectors, so a positive J favours parallel spins. There are 6 couplings, out to 7.6 Å, which take in those of longer bonds. Of the couplings, 3 are too small to tell from none, and taken as none. The fit misses the energies by 0.02 meV per spin, where those energies span 1.5 meV per spin.", "All of one atom's couplings add up to: Gd +1.44 meV. In such a sum each counts as positive where it favours this order. In the model, parallel spins lie 1.5 meV per spin above this order, with the structure held.", "In the model this order is stable against every small turn, so no spiral, canting or other order lies lower.", "In one direction its order has next to no stiffness, since its layers or chains are hardly coupled or since couplings cancel, and a lone layer or chain of such spins never quite orders. So the Monte Carlo's figure is only an estimate: the temperature at which the order spreads across the finite sample that was simulated, or across one of its layers. Whether and where the real crystal orders would depend on its anisotropy and on quantum fluctuations, which are left out.", "The magnons are from linear spin-wave theory without anisotropy. The long waves' speed in the slowest direction couldn't be settled."]}, "run_times": {"this_property": ["r²SCAN+rVV10 single point, 2 runs (8 atoms, 30 k-points, spin-polarised): 17 to 22 s each on 4 vCPUs (Intel Xeon).", "r²SCAN+rVV10 single point, 12 runs (16 atoms, spin-polarised): from 9 s (18 k-points) to 14 s (20 k-points) on 16 vCPUs (Intel Xeon), summing to 2.3 min.", "UppASD, classical Heisenberg Monte Carlo temperature scan with the model's ground state and spin waves (2 spins and 7 couplings per cell, supercells of some thousands of spins): 24 s on 16 vCPUs (AMD EPYC).", "Together these used 46 vCPU-minutes."]}}